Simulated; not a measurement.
{"formula": "Am2O2(CO3)", "space_group": "Cmcm", "property": "magnetic ground state among collinear orders", "method": {"name": "r²SCAN", "program": "dft", "known_error": "On compounds of Ce, Yb and the actinides in our tests, it told rightly whether a magnet has a net moment or is an antiferromagnet in 29 of 41, and gave moments to 30 of 43 that have no magnetic order."}, "notes": ["The moments are spins alone, and a site's is that within a sphere whose radius is about 0.4 of its atom's shortest bond.", "A label such as O2 counts that element's sites, in the structure's order.", "The values with spin–orbit coupling rest on a further run, with no atom moved and the spins started along c. All the others leave it out.", "Nearly all the compounds of Am from which the hull is built are copies of like elements' compounds, so a missing competing phase is likelier than usual.", "A partly filled 5f shell has several states in r²SCAN, and a calculation can end in one that is up to 0.1 eV per atom above the lowest, with another gap and another ranking of the magnetic orders. In our tests against measurement, r²SCAN bound trivalent americium too weakly, by about 0.8 eV for each Am atom, and tetravalent by 0.4. So it can make americium divalent where it really isn't.", "The moments on americium are the spins alone, without the orbital moment. In trivalent americium, the usual kind, the orbital moment cancels the spin, so americium may really have no moment.", "r²SCAN puts the filled 5f levels of americium too high and the empty ones too low, so the real gap may be much wider than r²SCAN's, as it was by 1.5 to 2 eV in our tests of three dioxides.", "The ground state's two gaps alone don't show whether spin–orbit coupling has inverted the bands.", "With spin–orbit coupling a gap in r²SCAN is usually too narrow, unless the bands are inverted, so it needn't be nearer the real one than the gap without."], "caution": "Some of these results are doubtful; see the notes after them.", "structure": {"cell": {"a": 3.939, "b": 6.999, "c": 15.503}, "sites": [["Am", "8f", 0, 0.1679, 0.0939], ["C", "4c", 0, 0.4218, 0.25], ["O", "4c", 0, 0.2389, 0.25], ["O", "8f", 0, 0.1645, 0.5554], ["O", "8f", 0, 0.4923, 0.6766]], "relaxed_in": "r²SCAN", "starting_structure": "a guess, made by putting other elements into another crystal's structure, with its cell estimated from like compounds, by learned potentials and a fit to DFT's volumes"}, "values": {"magnetic_order": "ferromagnetic", "kind_of_order_is_decided_in_this_method": false, "net_moment_μB_per_formula_unit": 12.0, "magnetisation_T": 1.31, "site_moments_μB": {"Am": 5.41, "O2": -0.06}, "with_spin_orbit": {"sizes_of_spin_moments_μB": {"Am": 5.24}, "net_spin_moment_μB_per_formula_unit": 11.69}, "without_it_on_the_same_k_points": {"sizes_of_spin_moments_μB": {"Am": 5.41}, "net_spin_moment_μB_per_formula_unit": 12.0}, "list_of_orders": [{"order": "parallel spins", "energy_meV_per_magnetic_atom": 0}, {"order": "spins opposed in none of the Am–Am pairs at 3.70 Å, all at 3.74 Å and all at 4.84 Å", "energy_meV_per_magnetic_atom": 0.6}, {"order": "spins opposed in half of the Am–Am pairs at 3.70 Å, none at 3.74 Å and none at 4.84 Å", "energy_meV_per_magnetic_atom": 0.9}, {"order": "spins opposed in half of the Am–Am pairs at 3.70 Å, none at 3.74 Å and all at 4.84 Å", "energy_meV_per_magnetic_atom": 1.1}]}, "ground_state": {"method": "r²SCAN", "program": "dft", "energy_above_hull_meV_per_atom": 0}, "notes_on_the_results": {"notes": ["By their coarse meshes of k-points, the list's energies can be several meV off.", "The magnetic order is undecided, since the lowest states are too close to rank with confidence. One of them has opposed spins and no net moment, and the values are for another. The pairs that O bridges at over 140° are Am–O–Am at 4.84 Å (157°).", "This is the lowest state found from 14 collinear starts. The list's distances and energies, per Am, are from rougher runs with fewer k-points, on the structure relaxed from parallel spins. With the full k-points, and relaxed only where that promised a gain, the best other state lies 0.5 meV per Am higher. The gap depends on the order: in r²SCAN and on the same k-points, another state, with opposed spins and no net moment, has a gap that is 0.30 eV wider. In the rougher runs, an opposed order at +4.0 meV per Am has a gap in r²SCAN that is 0.39 eV wider than parallel spins'. The list leaves out further states, from +1.2 up."]}}